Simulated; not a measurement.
{"formula": "KLi2Np3S8", "space_group": "R3m", "property": "effective masses", "method": {"name": "r²SCAN+rVV10 without spin–orbit coupling or phonons, as the bare bands' conductivity masses, averaged over each edge's carriers at 300 K", "program": "The DFT code and BoltzTraP2 26.3.1"}, "notes": ["A carrier's mass is the harmonic mean over directions.", "The distance to the next band is the least at one k-point, among the states within 0.1 eV of the edge.", "The masses are averaged over magnetic domains.", "A density-of-states mass is that of one band with both spins which would hold as many carriers.", "The moments are held in their order, which a real crystal may have lost at 300 K. Another order, even of nearly the same energy, can halve or double a heavy mass.", "In reality an actinide's 5f bands are much changed by spin–orbit coupling and by correlation, which are left out, so the figures for any edge that is made of them are only a rough guide.", "Coordinates of k are in the reciprocal axes of the conventional cell.", "The remaining notes are on the crystal's structure and ground state.", "A partly filled 5f shell has several states in r²SCAN, and a calculation can end in one that is up to 0.1 eV per atom above the lowest, with another gap and another ranking of the magnetic orders.", "The ground state's moments on neptunium are the spins alone, without the orbital moments that spin–orbit coupling brings. The real moments on neptunium, and their order, may be quite different, or they may vanish.", "r²SCAN puts the filled 5f levels of neptunium too high and the empty ones too low, so the real gap may be much wider than r²SCAN's.", "With spin–orbit coupling a gap in r²SCAN+rVV10 is usually too narrow, so it needn't be nearer the real one than the gap without.", "r²SCAN+rVV10 can choose the wrong magnetic order, or give one to a crystal that really has none."], "caution": "Some of these results are doubtful; see the notes after them.", "values": {"electron_mass_mₑ": 3.4, "electron_masses_by_direction_mₑ": {"in the ab plane": 2.7, "along c": 8.2}, "electron_density_of_states_mass_mₑ": 4.6, "effective_density_of_conduction_states_at_300_K_per_cm3": 2.5e+20, "conduction_bottom_at": "near k = (0.39, 0.21, 0.43)", "distance_to_the_next_conduction_band_of_its_spin_eV": 0.12, "distance_to_the_conduction_bottom_of_the_other_spin_eV": 1.07, "hole_mass_mₑ": 9.6, "hole_masses_by_direction_mₑ": {"in the ab plane": 8.7, "along c": 12}, "hole_density_of_states_mass_mₑ": 7.1, "effective_density_of_valence_states_at_300_K_per_cm3": 4.8e+20, "valence_top_at": "zone-boundary point k = (0, 0, 1.5)", "distance_to_the_next_valence_band_of_its_spin_eV": 0.0, "distance_to_the_valence_top_of_the_other_spin_eV": 0.57}, "structure": {"cell": {"a": 8.245, "c": 17.692}, "sites": [["K", "3a", 0, 0, 0], ["Li", "3a", 0, 0, 0.186], ["Li", "3a", 0, 0, 0.5603], ["Np", "9b", 0.1691, 0.8309, 0.3985], ["S", "3a", 0, 0, 0.322], ["S", "3a", 0, 0, 0.8117], ["S", "9b", 0.1362, 0.8638, 0.6489], ["S", "9b", 0.1723, 0.8277, 0.1366]], "relaxed_in": "r²SCAN+rVV10", "starting_structure": "a calculated one from the Alexandria database"}, "ground_state": {"method": "r²SCAN+rVV10", "program": "dft", "energy_above_hull_meV_per_atom": 125, "magnetic_order": "ferromagnetic", "kind_of_order_is_decided_in_this_method": false}, "notes_on_the_results": {"notes": ["HSE06 puts the conduction bottom near k = (0.33, 0.33, 0), so the electrons' masses may differ from these.", "HSE06 puts the valence top at zone-boundary point k = (0, 0.5, 1), so the holes' masses may differ from these.", "The gap of these bands, 0.58 eV, is well under HSE06's, 1.33, so their edges may be other states than the real ones, or have other shapes.", "The remaining notes are on the crystal's structure and ground state.", "The crystal's relaxation moved far from the starting structure.", "The magnetic order is undecided, since an order that lay near or below parallel spins in rougher runs has no final run on this structure.", "A distortion to a lower symmetry strains the crystal by up to 0.5% and shifts atoms by up to 0.08 Å, which is averaged out in the structure that is given."], "on_the_method": {"known_error": "We have no test on magnets or on bands as narrow as its electrons' and holes', whose masses depend strongly on the functional, and whose real carriers often hop as small polarons."}}, "run_times": {"this_property": ["r²SCAN+rVV10 single point with band energies, 6 runs (14 atoms, 5×5×5 k-mesh, spin-polarised): from 8.8 min (bands at 1 k-point) to 39 min (bands at 320 k-points) on 16 vCPUs (Intel Xeon), summing to 91 min.", "BoltzTraP2, band interpolation and Boltzmann transport (14 atoms, 10 bands, 613 irreducible k-points): 9 s on 4 vCPUs (Intel Xeon).", "Together these used 24 vCPU-hours."]}}